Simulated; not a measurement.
{"formula": "C14H8Cl2N4", "space_group": "P2_1/c", "property": "electric field gradients and quadrupole couplings", "method": {"name": "r²SCAN+rVV10", "program": "dft", "known_error": "In our tests on 74 crystals, 83 quadrupole couplings of various elements lay typically 10% from the measured ones, and within 25% four times in five, though small ones can be far off."}, "notes": ["The gradients are for atoms at rest. Vzz is the tensor's principal value of largest size. A coupling is the size of eQVzz/h, for the isotope's tabulated quadrupole moment Q (Stone, IAEA, INDC(NDS)-0833, 2021). A site's number counts its element's sites in the structure's order.", "Our tests had no ²H, and no ¹⁴N in a molecule. Where water or a CH₃, NH₃ or NH₄ group turns, a measured coupling is an average, and can be far smaller."], "caution": "Some of these results are doubtful; see the notes after them.", "structure": {"cell": {"a": 3.673, "b": 13.864, "c": 12.055, "beta": 99.55}, "sites": [["C", "4e", 0.0336, 0.1952, 0.1003], ["C", "4e", 0.0426, 0.2394, 0.2042], ["C", "4e", 0.1649, 0.1019, 0.0937], ["C", "4e", 0.1769, 0.1889, 0.3015], ["C", "4e", 0.2906, 0.051, 0.1917], ["C", "4e", 0.295, 0.0931, 0.2975], ["C", "4e", 0.4095, 0.0423, 0.4043], ["H", "4e", 0.0573, 0.6875, 0.7918], ["H", "4e", 0.0778, 0.7342, 0.4757], ["H", "4e", 0.1723, 0.0685, 0.0131], ["H", "4e", 0.1841, 0.2219, 0.3833], ["N", "4e", 0.2857, 0.5479, 0.9152], ["N", "4e", 0.3783, 0.5911, 0.0126], ["Cl", "4e", 0.4597, 0.9354, 0.1787]], "relaxed_in": "r²SCAN+rVV10", "starting_structure": "a measured one from the Crystallography Open Database"}, "values": {"sites": {"C1": {"Vzz_1e21_V_per_m2": 3.39, "asymmetry": 0.09}, "C2": {"Vzz_1e21_V_per_m2": 3.23, "asymmetry": 0.12}, "C3": {"Vzz_1e21_V_per_m2": 2.59, "asymmetry": 0.32}, "C4": {"Vzz_1e21_V_per_m2": 2.99, "asymmetry": 0.32}, "C5": {"Vzz_1e21_V_per_m2": -3.37, "asymmetry": 0.72}, "C6": {"Vzz_1e21_V_per_m2": 1.42, "asymmetry": 0.94}, "C7": {"Vzz_1e21_V_per_m2": 2.77, "asymmetry": 0.56}, "H1": {"Vzz_1e21_V_per_m2": 2.8, "asymmetry": 0.06, "isotope": "2H", "quadrupole_coupling_size_MHz": 0.194, "highest_NQR_line_MHz": 0.148}, "H2": {"Vzz_1e21_V_per_m2": 2.85, "asymmetry": 0.04, "isotope": "2H", "quadrupole_coupling_size_MHz": 0.197, "highest_NQR_line_MHz": 0.15}, "H3": {"Vzz_1e21_V_per_m2": 2.86, "asymmetry": 0.07, "isotope": "2H", "quadrupole_coupling_size_MHz": 0.198, "highest_NQR_line_MHz": 0.152}, "H4": {"Vzz_1e21_V_per_m2": 2.88, "asymmetry": 0.07, "isotope": "2H", "quadrupole_coupling_size_MHz": 0.199, "highest_NQR_line_MHz": 0.153}, "N1": {"Vzz_1e21_V_per_m2": -11.8, "asymmetry": 0.22, "isotope": "14N", "quadrupole_coupling_size_MHz": 5.84, "highest_NQR_line_MHz": 4.7}, "N2": {"Vzz_1e21_V_per_m2": -11.5, "asymmetry": 0.2, "isotope": "14N", "quadrupole_coupling_size_MHz": 5.68, "highest_NQR_line_MHz": 4.55}, "Cl": {"Vzz_1e21_V_per_m2": 35.4, "asymmetry": 0.13, "Vzz_axis": "towards a neighbouring C", "isotope": "35Cl", "quadrupole_coupling_size_MHz": 70.0, "highest_NQR_line_MHz": 35.1}}}, "ground_state": {"method": "r²SCAN+rVV10", "program": "dft", "energy_above_hull_meV_per_atom": 416, "magnetic_order": "none"}, "notes_on_the_results": {"notes": ["Among the atoms of Cl, Vzz lies along 2 different directions.", "By Löwdin's projections, Cl's p orbital along the axis of Vzz holds 1.27 electrons, and the two across it 1.93 each on average. These counts move charge from anions to cations, so they compare only between sites with like neighbours, and to about 0.03 electron. In our tests such counts followed large changes of a gradient, but not always those of about 10%.", "Where the asymmetry is near 1, Vzz's sign and axis say little.", "The remaining notes are on the crystal's structure and ground state.", "Its volume ends 6% smaller than in the measured structure from which it began. The calculation leaves out thermal and zero-point expansion.", "In our tests on crystals of molecules, so narrow a gap in r²SCAN+rVV10 was typically 25 to 40% narrower than HSE06's, which may itself be too narrow."]}, "run_times": {"this_property": ["r²SCAN+rVV10 single point with electric field gradients (56 atoms, 72 k-points): 12 s on 16 vCPUs (AMD EPYC).", "r²SCAN+rVV10 single point (56 atoms, 72 k-points): 40 s on 16 vCPUs (Intel Xeon).", "Together these used 14 vCPU-minutes."]}}